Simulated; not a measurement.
{"formula": "NpMn2Ge2", "space_group": "I4/mmm", "property": "altermagnetism and spin splitting", "method": {"name": "r²SCAN", "program": "dft", "known_error": "Its classing of a given order agreed with a second analysis for all 137 antiferromagnets in our tests, so it is as sure as the calculated order and structure."}, "notes": ["The values leave out spin–orbit coupling.", "The remaining notes are on the crystal's structure and ground state.", "A partly filled 5f shell has several states in r²SCAN, and a calculation can end in one that is up to 0.1 eV per atom above the lowest, with another gap and another ranking of the magnetic orders. In our tests, r²SCAN's volumes for metals with moments on uranium, plutonium or americium ran from 6% too small to 15% too large.", "The moments on neptunium are the spins alone, without the orbital moment, which opposes the spin and is usually as large or larger. The real moments on neptunium, and their order, may be quite different, and in many such metals they vanish.", "DFT can miss strong correlation in the 5f bands of neptunium, so the real states at the Fermi level may be quite different.", "r²SCAN can give a metal moments that are too large, or that the real one lacks, and can choose the wrong order.", "r²SCAN's large moments on Mn made several metals' volumes over 5% too large in our tests."], "caution": "The crystal's structure or ground state is in some doubt; see the notes after the results.", "structure": {"cell": {"a": 4.13, "c": 10.828}, "sites": [["Np", "2a", 0, 0, 0], ["Mn", "4d", 0, 0.5, 0.25], ["Ge", "4e", 0, 0, 0.3854]], "relaxed_in": "r²SCAN", "starting_structure": "a calculated one from the Materials Project"}, "values": {"is_altermagnet": false, "largest_spin_moment_within_a_sphere_μB": 3.83}, "ground_state": {"method": "r²SCAN", "program": "dft", "energy_above_hull_meV_per_atom": 0, "magnetic_order": "antiferromagnetic"}, "notes_on_the_results": {"notes": ["In the calculated order, spins are opposed in half of the Mn–Mn pairs at 2.92 Å and in 3/4 of the Mn–Np pairs at 3.40 Å. The real crystal's pattern can be another.", "It isn't an altermagnet, since a translation takes one spin's atoms to the other's, which makes the two spins' bands the same at every k-point. None of the orders that were searched is one.", "The remaining notes are on the crystal's structure and ground state.", "In its magnetic order, a distortion strains the crystal by up to 1.6% and shifts atoms by up to 0.04 Å, which is averaged out in the structure that is given."]}}